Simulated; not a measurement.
{"material": "amorphous Sn₆₃Zn₂₀Al₁₇ oxide", "nominal_atomic_percent": {"Al": 6.26, "O": 63.17, "Sn": 23.2, "Zn": 7.37}, "how_its_cells_were_made": "The learned potential PET-MAD-S 1.6 cooled 6 melts of about 99 atoms (starting temperature 3400 to 3600 K) at 74 to 79 K/ps, with its pressure corrected to DFT's, to 45% of their starting temperature, and then to 300 K in a few ps. VASP, in r²SCAN+rVV10 without spin, then relaxed each glass's atoms and volume at 0 K. Springs kept the hot anions from pairing. So fast a quench leaves more disorder than a real glass has, and the composition may really crystallise or unmix.", "cell": "Number 5 of 6. One cell's values scatter about the glass's.", "atoms_in_the_cell": {"Al": 6, "O": 63, "Sn": 23, "Zn": 8}, "structure": {"method": "A learned potential's quench, last relaxed in r²SCAN+rVV10 by our DFT code.", "cubic_cell_side_angstrom": 10.727, "positions_angstrom": {"Al": [[7.87, 9.32, 8.33], [1.6, 2.1, 2.65], [9.25, 3.95, 5.9], [3.71, 3.62, 8.11], [0.79, 4.25, 1.25], [9.44, 2.19, 8.9]], "O": [[8.9, 10.25, 4.37], [10.18, 5.64, 9.4], [7.86, 4.35, 2.96], [9.89, 9.19, 1.28], [6.14, 2.21, 7.76], [0.94, 4.52, 6.16], [4.02, 2.3, 9.38], [8.17, 3.23, 9.48], [0.34, 8.99, 8.43], [3.61, 7.55, 8.88], [7.39, 4.25, 6.05], [9.42, 2.58, 4.75], [2.21, 2.42, 7.67], [5.24, 5.39, 2.87], [4.19, 10.01, 0.16], [9.53, 2.63, 7.19], [9.62, 5.06, 4.51], [0.4, 0.37, 6.02], [6.7, 1.08, 10.15], [10.73, 1.26, 2.57], [4.15, 6.1, 0.25], [6.14, 9.54, 8.31], [9.42, 5.48, 7.01], [9.6, 0.72, 9.89], [8.79, 8.72, 9.72], [2.23, 5.96, 4.08], [2.49, 2.35, 4.32], [1.53, 0.23, 10.62], [1.36, 6.61, 8.28], [8.41, 8.02, 7.23], [7.44, 6.05, 9.02], [10.1, 7.31, 3.45], [2.75, 10.25, 7.74], [6.67, 4.45, 0.43], [0.43, 7.7, 6.21], [7.53, 6.89, 5.04], [2.87, 0.82, 2.26], [5.64, 6.75, 7.27], [5.16, 2.4, 1.08], [7.85, 1.9, 2.23], [1.56, 8.34, 0.15], [8.32, 0.06, 7.46], [7.04, 7.67, 2.6], [1.24, 5.88, 0.92], [8.84, 6.48, 1.11], [6.19, 9.57, 5.55], [3.84, 8.33, 2.45], [3.27, 7.83, 5.9], [5.16, 4.51, 8.81], [4.11, 4.0, 6.39], [9.79, 3.89, 0.97], [4.52, 1.25, 6.0], [1.9, 2.91, 0.93], [7.16, 1.39, 5.46], [1.37, 9.06, 2.81], [5.51, 0.14, 2.96], [0.69, 3.72, 2.93], [0.29, 2.91, 9.37], [2.91, 10.38, 4.79], [2.46, 4.54, 9.13], [7.35, 10.14, 1.3], [5.3, 2.81, 3.93], [6.18, 7.65, 0.11]], "Sn": [[2.66, 9.71, 1.34], [8.36, 6.25, 3.32], [0.71, 4.45, 8.12], [10.13, 7.24, 7.97], [2.29, 0.85, 6.33], [6.1, 3.7, 2.27], [7.45, 6.09, 6.91], [8.54, 4.99, 10.46], [9.49, 2.96, 2.82], [6.04, 2.93, 9.77], [2.12, 2.0, 9.87], [2.22, 8.37, 7.47], [5.4, 6.51, 9.29], [10.69, 9.76, 10.22], [5.16, 7.02, 1.8], [5.57, 0.38, 0.93], [7.99, 8.33, 0.85], [5.82, 3.02, 5.89], [0.48, 6.21, 4.87], [6.15, 0.31, 6.99], [2.36, 6.52, 10.13], [4.06, 1.05, 3.93], [9.28, 0.95, 5.9]], "Zn": [[7.93, 8.76, 5.15], [7.29, 0.5, 3.6], [5.07, 8.24, 6.23], [10.47, 10.12, 3.11], [8.36, 0.98, 0.59], [2.76, 8.43, 4.15], [2.72, 4.27, 4.96], [0.43, 7.51, 1.8]]}}, "density": {"method": "The volume that VASP's r²SCAN+rVV10 gave after the learned potential's quench.", "known_error": "It was 4% from the measured density (root mean square) in 45 oxide glasses and dense films.", "g_per_cm3": 5.95}, "thermal_conductivity": {"method": "Calculated by the harmonic theory of Allen and Feldman, in r²SCAN+rVV10 without spin, by our plane-wave PAW DFT code. That relaxed the cell's atoms again at its volume, to 0.003 eV/Å, and found its force constants by perturbation theory, at 500 eV and Γ. They were interpolated to 4×4×4 wavevectors, with the long-ranged forces of the Born charges. A mode's diffusivity sums its couplings to the others by the heat flux, and we gave that sum's delta function a Gaussian's standard deviation of 1.2 meV, which is four spacings of the lower half of the modes. The modes have Bose–Einstein statistics, and the structure is frozen at every temperature. Anharmonicity, the long free paths of sound waves, any electrons' heat and a film's interfaces are left out.", "known_error": "It usually reads low, and it failed its check on films. For about 55 bulk oxide glasses at room temperature, it gave a median 0.8 of the measured value, and 0.65 to 1.1 for eight in ten. About a quarter of those were measured as diffusivities, which we multiplied by our own heat capacities. For 19 oxide and nitride films the median was 0.8 too, but that range was 0.5 to 1.6, and it predicted the changes between one laboratory's films no better than assuming none. In–Zn and In–Ga–Zn oxides read 0.45 to 0.75, and no oxide of Hf or Zr could be checked. Other temperatures are nearly unchecked, and the cold values can be much lower still, as Si₃N₄'s was at 100 K.", "at_300_k_w_per_m_k": 0.78, "along_x_y_and_z_at_300_k_w_per_m_k": [0.804, 0.786, 0.748], "by_temperature_w_per_m_k": {"100 K": 0.408, "150 K": 0.551, "200 K": 0.653, "250 K": 0.727, "300 K": 0.78, "400 K": 0.845, "500 K": 0.882, "600 K": 0.903}}, "dielectric_response": {"method": "Perturbation theory in r²SCAN+rVV10 by our DFT code, on a shifted 2×2×2 mesh, with the ions' part from the harmonic modes at Γ. One soft mode can dominate that part in a cell.", "known_error": "These weren't themselves checked against measurements. In 356 oxide cells both constants were a median 2% above those of a method in VASP, whose static constant erred by about 25% against measured oxides. That one was 1.6 to 1.8 times too high for five of nine films with much La or Zr, and only 0.4 to 0.6 of the four highest measured constants, those of Nb₂O₅, SrTa₂O₆, LaLuO₃ and a bismuth borate.", "electronic_dielectric_constant": 3.98, "static_dielectric_constant": 14.1, "mean_born_charges_e": {"Al": 2.85, "O": -2.02, "Sn": 4.03, "Zn": 2.2}}, "run_times": ["r²SCAN+rVV10 relaxation, perturbation theory with a field and Allen–Feldman sums in our DFT code (100 atoms): 714 s on 16 vCPUs (AMD EPYC)."]}